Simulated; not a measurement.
{"material": "amorphous Sn₇₉Zn₂₁ oxide", "nominal_atomic_percent": {"O": 64.16, "Sn": 28.32, "Zn": 7.53}, "how_its_cells_were_made": "The learned potential PET-MAD-S 1.6 cooled 6 melts of about 99 atoms (starting temperature 3200 to 3800 K) at 71 to 84 K/ps, with its pressure corrected to DFT's, to 45% of their starting temperature, and then to 300 K in a few ps. VASP, in r²SCAN+rVV10 without spin, then relaxed each glass's atoms and volume at 0 K. Springs kept the hot anions from pairing. So fast a quench leaves more disorder than a real glass has, and the composition may really crystallise or unmix.", "cell": "Number 1 of 6. One cell's values scatter about the glass's.", "atoms_in_the_cell": {"O": 63, "Sn": 28, "Zn": 7}, "structure": {"method": "A learned potential's quench, last relaxed in r²SCAN+rVV10 by our DFT code.", "cubic_cell_side_angstrom": 10.699, "positions_angstrom": {"O": [[9.77, 2.12, 3.58], [1.87, 1.49, 0.93], [2.87, 10.4, 8.51], [10.51, 0.02, 5.65], [0.45, 7.95, 4.07], [7.29, 2.38, 5.7], [1.2, 5.57, 0.59], [0.05, 3.92, 8.68], [9.03, 9.58, 9.28], [9.03, 1.47, 7.45], [0.36, 7.68, 9.18], [2.0, 4.43, 6.53], [1.17, 8.18, 1.47], [6.3, 6.59, 2.65], [5.75, 6.34, 8.82], [4.59, 3.0, 5.11], [6.87, 10.49, 7.21], [8.52, 8.31, 6.2], [0.23, 10.4, 2.72], [6.91, 0.83, 1.37], [8.36, 8.11, 3.64], [7.1, 6.88, 0.07], [3.06, 7.65, 3.21], [7.65, 3.79, 8.11], [9.62, 6.9, 1.19], [8.74, 6.12, 8.49], [10.4, 6.24, 6.34], [2.95, 3.4, 9.37], [3.71, 3.9, 1.24], [1.6, 5.35, 3.86], [4.41, 1.45, 3.03], [3.32, 6.59, 5.67], [0.4, 3.48, 1.91], [0.79, 1.22, 8.22], [1.39, 8.65, 6.9], [10.2, 3.32, 5.84], [4.39, 6.24, 0.65], [6.05, 8.96, 1.11], [5.96, 9.38, 9.32], [7.98, 5.16, 5.62], [4.17, 8.39, 7.7], [5.15, 1.69, 8.25], [4.58, 5.3, 3.7], [5.64, 9.35, 3.66], [3.3, 8.57, 10.32], [9.78, 5.5, 3.5], [3.24, 10.02, 1.88], [5.25, 4.86, 6.37], [6.02, 3.91, 10.68], [2.16, 2.8, 4.05], [6.71, 3.76, 2.95], [4.5, 0.73, 0.12], [9.59, 1.57, 0.32], [4.8, 10.61, 5.86], [8.7, 9.33, 1.09], [2.58, 1.63, 6.57], [8.11, 0.01, 4.5], [0.69, 10.22, 10.3], [5.9, 7.62, 5.61], [7.64, 1.26, 9.57], [2.99, 6.21, 8.72], [2.37, 10.39, 4.74], [8.56, 4.22, 0.21]], "Sn": [[4.86, 10.37, 7.87], [3.68, 1.26, 4.87], [7.34, 5.19, 9.62], [10.37, 8.56, 0.14], [2.94, 5.13, 10.45], [3.24, 4.54, 5.02], [6.39, 4.02, 4.92], [1.5, 10.63, 6.66], [5.21, 10.64, 2.05], [0.6, 6.47, 2.41], [7.06, 1.87, 7.69], [1.69, 3.03, 7.85], [9.41, 4.63, 7.27], [4.83, 7.4, 3.9], [2.28, 8.11, 8.62], [9.0, 6.75, 4.97], [9.16, 1.5, 5.41], [4.78, 6.6, 7.1], [5.23, 7.74, 10.28], [0.24, 3.8, 3.95], [5.43, 4.82, 1.84], [2.68, 10.58, 10.68], [9.83, 0.77, 9.2], [0.08, 1.48, 1.87], [6.83, 9.5, 5.43], [7.34, 10.22, 10.54], [1.88, 9.25, 3.12], [7.78, 7.63, 1.79]], "Zn": [[10.43, 4.36, 0.1], [7.67, 2.55, 0.65], [9.46, 7.88, 7.88], [1.41, 7.02, 5.61], [9.72, 9.6, 4.08], [4.67, 2.51, 10.03], [2.9, 2.51, 2.21]]}}, "density": {"method": "The volume that VASP's r²SCAN+rVV10 gave after the learned potential's quench.", "known_error": "It was 4% from the measured density (root mean square) in 45 oxide glasses and dense films.", "g_per_cm3": 6.49}, "thermal_conductivity": {"method": "Calculated by the harmonic theory of Allen and Feldman, in r²SCAN+rVV10 without spin, by our plane-wave PAW DFT code. That relaxed the cell's atoms again at its volume, to 0.003 eV/Å, and found its force constants by perturbation theory, at 500 eV and Γ. They were interpolated to 4×4×4 wavevectors, with the long-ranged forces of the Born charges. A mode's diffusivity sums its couplings to the others by the heat flux, and we gave that sum's delta function a Gaussian's standard deviation of 1.1 meV, which is four spacings of the lower half of the modes. The modes have Bose–Einstein statistics, and the structure is frozen at every temperature. Anharmonicity, the long free paths of sound waves, any electrons' heat and a film's interfaces are left out.", "known_error": "It usually reads low, and it failed its check on films. For about 55 bulk oxide glasses at room temperature, it gave a median 0.8 of the measured value, and 0.65 to 1.1 for eight in ten. About a quarter of those were measured as diffusivities, which we multiplied by our own heat capacities. For 19 oxide and nitride films the median was 0.8 too, but that range was 0.5 to 1.6, and it predicted the changes between one laboratory's films no better than assuming none. In–Zn and In–Ga–Zn oxides read 0.45 to 0.75, and no oxide of Hf or Zr could be checked. Other temperatures are nearly unchecked, and the cold values can be much lower still, as Si₃N₄'s was at 100 K.", "cautions": ["Some of these results are doubtful; see the notes after them."], "at_300_k_w_per_m_k": 0.825, "along_x_y_and_z_at_300_k_w_per_m_k": [0.815, 0.833, 0.828], "by_temperature_w_per_m_k": {"100 K": 0.451, "150 K": 0.6, "200 K": 0.703, "250 K": 0.775, "300 K": 0.825, "400 K": 0.887, "500 K": 0.921, "600 K": 0.941}, "notes_on_the_results": {"cautions": ["In this cell, the Bragg reflections are near or over our limit for a glass, so there may be some crystalline order."]}}, "dielectric_response": {"method": "Perturbation theory in r²SCAN+rVV10 by our DFT code, on a shifted 2×2×2 mesh, with the ions' part from the harmonic modes at Γ. One soft mode can dominate that part in a cell.", "known_error": "These weren't themselves checked against measurements. In 356 oxide cells both constants were a median 2% above those of a method in VASP, whose static constant erred by about 25% against measured oxides. That one was 1.6 to 1.8 times too high for five of nine films with much La or Zr, and only 0.4 to 0.6 of the four highest measured constants, those of Nb₂O₅, SrTa₂O₆, LaLuO₃ and a bismuth borate.", "electronic_dielectric_constant": 4.29, "static_dielectric_constant": 15.7, "mean_born_charges_e": {"O": -2.08, "Sn": 4.09, "Zn": 2.31}}, "run_times": ["r²SCAN+rVV10 relaxation, perturbation theory with a field and Allen–Feldman sums in our DFT code (98 atoms): 702 s on 16 vCPUs (AMD EPYC)."]}